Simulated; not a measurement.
{"formula": "Ta2O5", "space_group": "Cm", "property": "point defect", "of": {"defect": "N on O's site", "site": ["O", "2a", 0.3158, 0, 0.161]}, "method": {"name": "r²SCAN supercell at one k-point, searched from several starting structures in PBEsol, corrected for its size, and set against HSE06's band edges", "program": "VASP 6.6.1, with our DFT code for the band edges and the permittivity, and pydefect 0.10.1 for the correction", "known_error": "Twenty-four acceptors' levels were 0.26 eV from measured ones on average, and mostly too deep; formation energies were 0.5 eV off for Schottky and Frenkel pairs, nearly all in halides, and a like calculation of neutral oxygen vacancies was 0.8 eV off."}, "notes": ["No charge more positive than +3 was calculated, though it may reach one, so a level may be missing, and the formation energy too high. Only the nearest neighbours are listed, so longer bonds may be left out. In such a compound of Ta, HSE06's gap may be too wide as well as too narrow, and the levels' depths err with it. The edges' error also passes into the formation energies of charged states, and of those with a shallow or localised carrier.", "The remaining notes are on the crystal's structure and ground state.", "In a wide-gap oxide of Ti, V, Nb, Ta, Mo or W, the gap in r²SCAN is typically 0 to 15% below the measured edge of absorption, by our tests."], "caution": "Some of these results are doubtful; see the notes after them.", "values": {"host_band_gap_eV": 4.64, "stable_charges": [3, 1, -1], "further_charges_may_be_stable": true, "transition_levels": [{"charges": "+3/+1", "above_valence_band_eV": 1.8, "below_conduction_band_eV": 2.83}, {"charges": "+1/-1", "above_valence_band_eV": 2.01, "below_conduction_band_eV": 2.63}], "formation_energy_with_fermi_level_at_valence_band_top_eV": {"+3": -2.79, "+2": -0.64, "+1": 0.81, "0": 3.12, "-1": 4.83}, "formation_energy_with_fermi_level_in_mid_gap_eV": 2.51, "growth_for_these_energies": {"favours_the_defect": "most", "chemical_potentials_from_elements_at_0_K_eV": {"N": -1.03, "O": -2.72}, "in_equilibrium_with": ["N₂ gas at 1000 K and 1 bar", "solid Ta₁₂O₂₉ (structure by analogy)"]}, "capture_of_a_carrier": {"charge_before": 0, "captures": "electron", "zero_phonon_line_eV": 2.92, "relaxation_energy_eV": 1.11, "mean_phonon_energy_meV": 58, "huang_rhys_factor": 19.1, "classical_barrier_to_nonradiative_capture_eV": 0.74, "emission_peak_if_radiative_eV": 1.81, "emission_width_at_300_K_eV": 0.67}}, "structure": {"cell": {"a": 12.646, "b": 6.989, "c": 7.149, "beta": 121.84}, "sites": [["Ta", "2a", 0, 0, 0], ["Ta", "2a", 0.0483, 0, 0.5536], ["Ta", "2a", 0.4796, 0, 0.4523], ["Ta", "2a", 0.5438, 0, 0.0457], ["Ta", "4b", 0.2739, 0.2641, 0.0405], ["O", "2a", 0.0739, 0, 0.3191], ["O", "2a", 0.3158, 0, 0.161], ["O", "2a", 0.5091, 0, 0.7393], ["O", "2a", 0.5946, 0, 0.3662], ["O", "2a", 0.7285, 0, 0.1449], ["O", "2a", 0.8262, 0, 0.9457], ["O", "2a", 0.9562, 0, 0.7042], ["O", "4b", 0.1249, 0.208, 0.0603], ["O", "4b", 0.165, 0.1949, 0.737], ["O", "4b", 0.4238, 0.2005, 0.9943], ["O", "4b", 0.4255, 0.269, 0.3751]], "relaxed_in": "r²SCAN", "starting_structure": "a calculated one from the Materials Project"}, "ground_state": {"method": "r²SCAN", "program": "our DFT code", "energy_above_hull_meV_per_atom": 56, "magnetic_order": "none"}, "notes_on_the_results": {"notes": ["Charges from +3 to −1 were calculated, in a supercell of 84 atoms whose images lie 10.0 Å apart. There, at one mean-value k-point, away from Γ, VASP relaxed 17 defect structures with PBEsol, and then, with r²SCAN, the best at each charge that the defect held. A relaxation stops, often at its first step in the second functional, once it is predicted to gain under 4 meV more in the first or 8 meV in the second, and that gain is counted. One that runs out of steps may have up to 50 meV left. The size correction (after Kumagai and Oba) uses a static permittivity of 22 to 33 by axis. Of three sites it is on the one that is lowest at a charge of −1, by 0.14 and 0.31 eV in PBEsol. Its other charges were started only there, and on another site its levels may differ. Of the eleven sites that O has, only three were calculated.", "Aligned by the mean electrostatic potential, HSE06's valence-band top lies 0.70 eV below r²SCAN's, and its conduction-band bottom 0.36 eV above r²SCAN's, whose gap is 3.57 eV with the supercell's settings. These values leave out spin–orbit coupling, which narrows the ground state's gap by 0.04 eV. Unless it is said below, a deep level stays put while those edges move, so its depth changes by that edge's shift.", "The level (+3/+1) takes more than one electron at once (negative U), and there the charge +2 lies 0.35 eV higher. The level (+1/−1) takes more than one electron at once (negative U), and there the charge 0 lies 0.30 eV higher.", "At a charge of −1, it has 3 Ta at 1.95 Å and 2 O at 2.42 Å, where O had 3 Ta at 1.99 to 2.02 Å and 2 O at 2.36 Å. At a charge of +1, it has 3 O at 1.47 to 2.42 Å and 3 Ta at 2.00 to 2.16 Å, where O had 3 Ta at 1.99 to 2.02 Å and 2 O at 2.36 Å, and lies 0.5 Å off the site, and one O atom has moved 0.8 Å towards the defect's site. At a charge of +3, it has 3 O at 1.35 to 2.55 Å and 1 Ta at 2.03 Å, where O had 3 Ta at 1.99 to 2.02 Å and 2 O at 2.36 Å (of which 2 Ta are now 2.21 to 2.89 Å away), and lies 0.5 Å off the site, and one O atom has moved 1.1 Å towards the defect's site.", "At a charge of 0 the defect can capture an electron from the conduction-band bottom, which frees 2.92 eV. The atoms then move, by 2.8 amu^½ Å in mass-weighted distance, and give 1.11 eV to phonons, so the emission peaks at 1.81 eV. Of that relaxation, 0.33 eV is the correction for the cell's size, mostly for the ions' polarisation beyond it. The motion and its forces are only those within the cell. By the forces that set off that motion, the phonons' mean energy is 58 meV, and so the Huang–Rhys factor is 19. That makes the band 0.60 eV wide at half its height in the cold, and 0.67 eV at 300 K. The two states' parabolas cross 0.74 eV up, which is the classical barrier to capture without light. Any error in HSE06's gap passes into these energies. This capture is at the level (0/−1), 1.71 eV above the valence-band top and 2.92 eV below the conduction-band bottom. That isn't among the levels above, since the state at a charge of 0 misses being stable by 0.30 eV where it comes nearest. In that state, with one unpaired electron and 56% of the atoms' spin on one N, it has 3 Ta at 2.01 to 2.08 Å and 2 O at 2.41 Å, where O had 3 Ta at 1.99 to 2.02 Å and 2 O at 2.36 Å. Stiff modes rule the phonons' mean energy, so the Huang–Rhys factor is a lower bound. The electron is taken from its band's edge, though by this method it first traps itself in this crystal, by perhaps 0.27 eV, which would lower the zero-phonon line by as much. In our tests in GaN, this method's emission peaks were 0.15 to 0.9 eV too low.", "N₂ and O₂ are taken as no richer than at 1000 K and 1 bar, and all else is at 0 K. With the Fermi level less than 0.93 eV above the valence-band top its energy is below zero, so it would form until it had pushed the Fermi level back.", "The remaining notes are on the crystal's structure and ground state.", "The crystal lies 56 meV per atom above another structure of this formula, one built by analogy with a form of Nb₂O₅, in space group C2/c.", "Another structure of this formula, one from the Materials Project in space group C2/m, lies 42 meV per atom below the crystal."]}, "run_times": {"this_property": ["Our DFT code, r²SCAN single point (21 atoms, 48 k-points): 16 s on 4 vCPUs (AMD EPYC).", "Our DFT code, HSE06 single point with band energies (21 atoms, 3×3×3 k-mesh, bands at 6 k-points): 1.9 min on 16 vCPUs (AMD EPYC).", "Our DFT code, r²SCAN single point with band energies (21 atoms, 75 k-points, bands at 4 k-points): 26 s on 4 vCPUs (AMD EPYC).", "Our DFT code, r²SCAN DFPT Γ-point phonons, permittivity and Born charges with their ground state (21 atoms, 48 k-points, further k-points of its own for the field's response): 69 s on 16 vCPUs (AMD EPYC).", "pydefect, finite-size charge corrections, 20 runs: 2 to 4 s each on 4 vCPUs, summing to 52 s.", "Its runs, timed or not, include those on the perfect crystal, and any on an element, but not those behind its hull of competing phases."]}}